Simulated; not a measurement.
{"material": "amorphous SiO₂/largely crystalline HfO₂ with an oxide layer of 75% Tc and 25% Be", "family": "dipole layers between amorphous silica and largely crystalline hafnia", "design": {"dopant": "Be", "codopant": "Tc", "share": 75}, "added_cations_1e14_per_cm2": {"Be": 1.81, "Tc": 5.44}, "method": "Learned potentials made this structure. NEP89 quenched the two films, and PET-MAD relaxed them, and then, with every mass set to 25 u, melted the middle of the stack at 5000 K, held it at 3200 K for 4.5 ps, cooled it to 1400 K in 9 ps and then to 100 K, and relaxed it. r²SCAN at 500 eV (PAW, Γ point, dipole correction) then relaxed it for up to 12 steps, towards 0.12 eV/Å. Atoms tagged 0 stayed where the potentials put them, and those tagged 2 moved as one body. The undoped stacks' and crystalline oxides' values were calculated beforehand in the DFT code, with the same PAW files. A threshold shift is the vacuum step of a blank, which is the same stack with a layer of HfO₂, less this stack's. In trials with Tc alone, no chain of bonds joined the silica to the hafnia in 8 of 11 cells. The shift of such a cell is that of two separate faces with the oxide between them, and not of a bonded gate stack.", "check_against_measurements": "This method missed its check: for six elements, differences between mean shifts were 0.32 V off, where 0.25 was allowed and predicting no change gives 0.44. That supports a large change's direction, and not its size. The other quantities are unchecked. No measured shift was compared for Be. No measured shift was compared for Tc.", "limits": "There is no silicon channel, gate metal or fixed charge, and the layer was put at the interface by hand. The potentials have no explicit long-range electrostatics. PET-MAD's energies favour large dipoles more than r²SCAN's do, so it probably exaggerates differences between layers. The slab's free faces can set its gap. The melt's height is fixed by an assumed volume for each oxide, which the added thickness mostly repeats.", "note": "This is one small glass. Its step scatters from glass to glass by 0.6 to 1.2 V, depending on the layer, so only the mean of many is a prediction. A state's shares are as the DFT code divides it among the atoms, and another division would give other shares.", "zero_of_the_shifts": "The blank only adds HfO₂ to HfO₂, which should shift nothing, yet its vacuum step lies 0.26 ± 0.05 V from that of the stack with no layer, for an unknown cause. So the zero of these shifts is unsure by about that much, and those from the blank were mostly more negative than the measured ones.", "left_out_of_the_mean_because": "the gap was under 0.2 eV", "r2SCAN": {"vacuum_step_hafnia_less_silica_eV": -3.319, "slab_gap_eV": 0.025, "highest_filled_state_shares": {"O": 0.94, "Si": 0.03, "Hf": 0.0, "Be": 0.01, "Tc": 0.02}, "lowest_empty_state_shares": {"O": 0.46, "Si": 0.0, "Hf": 0.04, "Be": 0.0, "Tc": 0.5}, "threshold_shift_V": 1.374, "largest_force_left_eV_per_angstrom": 0.562, "dopants": {"Be": {"effective_coordination_number": 2.78, "oxygen_bond_angstrom": 1.52, "share_of_its_oxygens_on_Si": 0.83, "share_of_its_oxygens_on_Hf": 0.0}, "Tc": {"effective_coordination_number": 3.91, "oxygen_bond_angstrom": 1.726, "share_of_its_oxygens_on_Si": 0.04, "share_of_its_oxygens_on_Hf": 0.48}}, "Si_O_Si_bridges": 44, "oxygens_on_one_Si": 8, "O_O_bonds": 0}, "structure_from_the_learned_potentials": {"cell_angstrom": [10.5, 10.5, 31.0], "elements": "O O O O O Si Si O Si Si Si Si O O O O O O Si O O O Si O Si Si O Si Si O O O O O O Si O O O O Si O O O O Si Si Si O O O Si Si Si O O O O O O O Si O O O Si O O Si Si O O Hf Hf O Hf Hf O Hf O O O O O Hf O O O O Hf O O Hf Hf Hf Hf Hf O Hf O O Hf Hf O O O O O O O O Hf O O Hf O Hf O O O O O Hf O O Hf O O O O O Hf O O O O Hf O Hf O O O Hf O O O O O O O O O O O O Be Tc O Tc O Tc Tc O O O O Be O O Tc O O Tc O O", "tags": "1110001010101101001111000100110001011100111010110101001111011100011100002121211222111211111221211111222121112222222222212111111221222111211212221111111111111111111111111111111", "positions_angstrom": [[7.485, 0.815, 9.634], [1.194, 7.934, 9.457], [2.48, 7.75, 12.93], [3.056, 2.138, 5.162], [9.836, 2.84, 7.455], [6.588, 8.017, 8.412], [9.204, 8.105, 11.245], [6.633, 6.939, 7.208], [2.747, 8.242, 9.182], [5.746, 5.693, 6.72], [6.934, 4.092, 12.412], [9.728, 3.36, 5.901], [9.197, 9.499, 10.399], [7.685, 6.825, 15.241], [7.892, 8.933, 8.257], [2.783, 0.829, 10.94], [4.562, 0.267, 6.33], [6.863, 2.815, 7.395], [6.461, 6.945, 11.404], [1.653, 3.254, 10.981], [8.243, 4.5, 13.217], [6.334, 7.386, 9.849], [1.737, 2.535, 5.996], [1.404, 1.349, 7.072], [3.181, 6.99, 6.575], [0.547, 6.472, 9.78], [0.522, 5.616, 8.404], [4.098, 9.515, 7.196], [0.481, 0.843, 13.646], [3.984, 9.793, 12.705], [2.936, 9.624, 8.348], [5.341, 8.984, 8.085], [10.031, 4.957, 6.026], [0.585, 1.475, 9.54], [1.696, 6.51, 6.174], [1.413, 1.686, 10.898], [3.539, 8.299, 10.556], [1.38, 5.771, 10.966], [3.284, 7.019, 8.21], [5.412, 4.876, 8.081], [4.026, 0.78, 12.04], [3.824, 1.974, 13.053], [6.63, 5.357, 11.4], [1.871, 3.975, 6.764], [7.329, 2.746, 11.518], [6.883, 3.196, 5.8], [1.067, 8.356, 13.437], [1.735, 4.53, 11.98], [3.531, 8.483, 6.073], [7.158, 4.164, 20.126], [0.426, 2.668, 5.04], [3.812, 8.292, 12.143], [5.512, 3.273, 8.195], [0.095, 1.511, 8.028], [9.549, 6.832, 10.283], [7.778, 7.771, 11.944], [3.159, 4.575, 12.663], [10.368, 8.24, 12.37], [6.562, 4.777, 5.671], [5.482, 0.766, 11.307], [1.345, 2.029, 14.434], [8.517, 10.185, 9.081], [9.449, 0.382, 7.93], [4.343, 6.039, 5.995], [8.344, 2.953, 5.193], [6.519, 1.739, 10.561], [5.562, 2.716, 9.668], [5.16, 7.401, 12.29], [0.892, 5.282, 6.866], [4.426, 1.811, 5.953], [4.299, 2.592, 7.376], [5.72, 2.302, 5.105], [7.373, 1.78, 25.53], [9.324, 0.254, 20.866], [2.12, 0.636, 25.949], [9.55, 6.581, 19.559], [3.872, 1.786, 25.529], [2.062, 9.364, 22.299], [0.348, 3.732, 21.706], [2.117, 5.89, 25.957], [0.37, 3.039, 23.951], [9.12, 8.329, 25.899], [8.984, 2.102, 17.404], [4.396, 2.607, 16.274], [3.854, 8.444, 21.766], [5.625, 0.636, 25.953], [4.396, 10.417, 16.093], [0.112, 5.82, 21.075], [4.201, 9.544, 20.141], [7.365, 2.932, 21.803], [0.47, 0.406, 19.342], [0.368, 5.565, 24.142], [3.868, 7.04, 25.527], [5.714, 0.232, 20.284], [9.121, 9.697, 24.42], [3.955, 3.212, 21.758], [7.276, 8.333, 21.79], [5.529, 1.881, 21.388], [5.765, 5.559, 20.527], [0.152, 1.785, 21.32], [9.118, 5.888, 25.96], [0.37, 1.782, 25.53], [5.622, 9.701, 24.424], [5.722, 9.632, 22.244], [5.62, 5.892, 25.956], [10.37, 8.306, 20.228], [7.484, 9.733, 20.26], [2.187, 4.134, 22.332], [7.373, 0.314, 24.132], [5.62, 3.078, 25.904], [9.121, 3.074, 25.912], [2.119, 9.703, 24.421], [2.117, 8.331, 25.893], [0.369, 8.291, 23.94], [7.371, 7.037, 25.529], [0.369, 0.318, 24.134], [9.12, 4.447, 24.437], [7.38, 3.037, 23.951], [5.616, 8.332, 25.899], [6.286, 8.974, 14.289], [3.871, 8.292, 23.941], [9.269, 4.542, 18.723], [0.823, 7.743, 21.87], [8.992, 4.111, 22.318], [10.079, 7.051, 17.712], [0.697, 8.203, 16.656], [6.831, 1.256, 15.84], [7.375, 8.286, 23.943], [3.869, 5.564, 24.144], [8.054, 1.908, 19.781], [3.874, 0.318, 24.137], [5.62, 4.452, 24.434], [2.122, 3.077, 25.904], [7.732, 6.868, 20.395], [8.255, 1.232, 22.103], [6.787, 3.637, 17.591], [0.368, 7.039, 25.526], [2.566, 7.027, 21.378], [8.862, 0.505, 16.16], [9.119, 0.631, 25.95], [9.148, 9.235, 22.274], [7.372, 5.564, 24.143], [2.117, 4.45, 24.433], [3.872, 3.04, 23.947], [1.235, 9.934, 13.862], [2.676, 1.479, 18.322], [2.078, 4.801, 15.32], [1.144, 3.339, 19.645], [5.705, 4.311, 22.314], [10.443, 9.987, 16.73], [7.801, 9.327, 16.601], [5.655, 3.815, 13.3], [2.825, 1.576, 20.975], [2.673, 7.929, 17.168], [0.405, 1.211, 12.099], [4.195, 3.491, 13.035], [5.267, 1.233, 16.635], [4.843, 6.758, 19.068], [3.563, 6.52, 17.858], [5.58, 1.019, 18.397], [6.77, 8.164, 15.667], [8.121, 3.244, 18.51], [2.302, 5.76, 18.651], [4.213, 4.365, 20.235], [5.416, 7.695, 16.602], [0.621, 7.615, 14.818], [9.62, 4.497, 13.605], [1.007, 3.001, 16.93], [9.521, 0.844, 14.368], [0.958, 3.569, 15.347], [4.096, 5.405, 16.75], [9.822, 4.149, 15.25], [1.658, 1.668, 19.643], [5.544, 7.12, 21.789], [0.553, 4.401, 13.117]]}, "structure_after_r2SCAN": {"cell_angstrom": [10.5, 10.5, 31.0], "elements": "O O O O O Si Si O Si Si Si Si O O O O O O Si O O O Si O Si Si O Si Si O O O O O O Si O O O O Si O O O O Si Si Si O O O Si Si Si O O O O O O O Si O O O Si O O Si Si O O Hf Hf O Hf Hf O Hf O O O O O Hf O O O O Hf O O Hf Hf Hf Hf Hf O Hf O O Hf Hf O O O O O O O O Hf O O Hf O Hf O O O O O Hf O O Hf O O O O O Hf O O O O Hf O Hf O O O Hf O O O O O O O O O O O O Be Tc O Tc O Tc Tc O O O O Be O O Tc O O Tc O O", "tags": "1110001010101101001111000100110001011100111010110101001111011100011100002121211222111211111221211111222121112222222222212111111221222111211212221111111111111111111111111111111", "positions_angstrom": [[7.538, 0.809, 9.628], [1.217, 7.944, 9.487], [2.55, 7.752, 12.907], [3.056, 2.138, 5.162], [9.836, 2.84, 7.455], [6.588, 8.017, 8.412], [9.277, 8.124, 11.273], [6.633, 6.939, 7.208], [2.767, 8.242, 9.175], [5.746, 5.693, 6.72], [7.108, 4.085, 12.39], [9.728, 3.36, 5.901], [9.248, 9.49, 10.393], [7.343, 6.61, 15.143], [7.892, 8.933, 8.257], [2.86, 0.851, 10.921], [4.562, 0.267, 6.33], [6.863, 2.815, 7.395], [6.539, 6.972, 11.415], [1.758, 3.267, 10.916], [8.444, 4.413, 13.183], [6.384, 7.384, 9.862], [1.737, 2.535, 5.996], [1.404, 1.349, 7.072], [3.181, 6.99, 6.575], [0.595, 6.467, 9.775], [0.522, 5.616, 8.404], [4.098, 9.515, 7.196], [0.681, 0.89, 13.661], [4.048, 9.799, 12.675], [2.936, 9.624, 8.348], [5.341, 8.984, 8.085], [10.031, 4.957, 6.026], [0.592, 1.467, 9.55], [1.696, 6.51, 6.174], [1.482, 1.704, 10.857], [3.596, 8.298, 10.534], [1.48, 5.781, 10.936], [3.284, 7.019, 8.21], [5.412, 4.876, 8.081], [4.116, 0.771, 11.99], [3.988, 1.996, 13.002], [6.759, 5.385, 11.458], [1.871, 3.975, 6.764], [7.413, 2.741, 11.482], [6.883, 3.196, 5.8], [1.166, 8.383, 13.447], [1.88, 4.536, 11.912], [3.531, 8.483, 6.073], [7.457, 3.996, 20.254], [0.426, 2.668, 5.04], [3.879, 8.296, 12.111], [5.512, 3.273, 8.195], [0.095, 1.511, 8.028], [9.623, 6.817, 10.364], [7.842, 7.804, 11.97], [3.335, 4.569, 12.543], [10.411, 8.29, 12.44], [6.562, 4.777, 5.671], [5.576, 0.747, 11.289], [1.55, 2.066, 14.457], [8.546, 10.165, 9.073], [9.449, 0.382, 7.93], [4.343, 6.039, 5.995], [8.344, 2.953, 5.193], [6.579, 1.746, 10.524], [5.591, 2.725, 9.682], [5.227, 7.41, 12.289], [0.892, 5.282, 6.866], [4.426, 1.811, 5.953], [4.299, 2.592, 7.376], [5.72, 2.302, 5.105], [7.654, 1.567, 25.648], [9.64, 0.097, 21.002], [2.401, 0.423, 26.067], [9.847, 6.462, 19.618], [4.153, 1.574, 25.647], [2.347, 9.166, 22.423], [0.641, 3.568, 21.795], [2.398, 5.677, 26.075], [0.651, 2.827, 24.069], [9.401, 8.116, 26.016], [9.281, 1.986, 17.508], [4.726, 2.662, 16.489], [4.122, 8.23, 21.88], [5.906, 0.423, 26.07], [4.531, 10.518, 16.179], [0.386, 5.664, 21.142], [4.471, 9.304, 20.246], [7.666, 2.747, 21.925], [0.718, 0.26, 19.424], [0.649, 5.352, 24.26], [4.149, 6.827, 25.645], [5.946, 0.024, 20.422], [9.402, 9.484, 24.538], [4.252, 3.024, 21.86], [7.568, 8.158, 21.884], [5.834, 1.684, 21.524], [6.043, 5.38, 20.59], [0.525, 1.608, 21.445], [9.399, 5.675, 26.078], [0.65, 1.57, 25.648], [5.902, 9.488, 24.542], [5.985, 9.436, 22.363], [5.901, 5.679, 26.074], [10.662, 8.176, 20.347], [7.753, 9.597, 20.396], [2.473, 3.921, 22.442], [7.654, 0.102, 24.25], [5.9, 2.865, 26.022], [9.402, 2.862, 26.03], [2.4, 9.49, 24.539], [2.398, 8.118, 26.011], [0.65, 8.078, 24.058], [7.652, 6.824, 25.647], [0.65, 0.105, 24.252], [9.401, 4.234, 24.555], [7.66, 2.824, 24.069], [5.897, 8.119, 26.017], [6.269, 8.999, 14.328], [4.152, 8.079, 24.059], [9.528, 4.462, 18.788], [1.087, 7.562, 21.973], [9.292, 3.924, 22.436], [10.423, 6.991, 17.803], [1.002, 8.146, 16.709], [7.077, 1.101, 16.091], [7.656, 8.074, 24.06], [4.15, 5.351, 24.262], [8.454, 1.783, 19.942], [4.154, 0.105, 24.254], [5.901, 4.239, 24.552], [2.403, 2.864, 26.022], [8.046, 6.731, 20.492], [8.628, 1.077, 22.271], [7.044, 3.414, 17.767], [0.649, 6.826, 25.644], [2.831, 6.834, 21.464], [9.17, 0.392, 16.197], [9.4, 0.418, 26.068], [9.428, 9.042, 22.396], [7.653, 5.351, 24.261], [2.398, 4.237, 24.551], [4.153, 2.827, 24.065], [1.39, 9.958, 13.858], [2.792, 1.397, 18.278], [2.357, 4.848, 15.264], [1.322, 3.202, 19.712], [5.988, 4.117, 22.428], [10.756, 9.945, 16.813], [8.244, 9.076, 16.32], [5.813, 3.798, 13.296], [3.163, 1.437, 20.919], [2.96, 7.76, 17.261], [0.535, 1.269, 12.126], [4.351, 3.506, 12.952], [5.484, 1.218, 16.814], [5.278, 6.452, 18.975], [4.044, 6.371, 17.672], [5.726, 0.898, 18.568], [6.852, 8.144, 15.636], [8.434, 3.096, 18.635], [2.929, 5.31, 18.312], [4.486, 4.197, 20.359], [5.648, 8.002, 16.859], [0.803, 7.643, 14.864], [9.823, 4.488, 13.589], [1.267, 3.102, 16.917], [9.742, 0.881, 14.437], [1.197, 3.647, 15.331], [4.689, 5.58, 16.366], [10.064, 4.256, 15.244], [1.888, 1.546, 19.679], [5.82, 6.934, 21.848], [0.759, 4.402, 13.111]]}, "run_times": ["melt and quench of 2 cells with the learned potential PET-MAD, 64 runs (175 atoms): 2,237 to 7,540 s each on 4 vCPUs (AMD EPYC, Intel Xeon).", "r²SCAN relaxation, 126 runs (175 atoms): 213 to 1,659 s each on 16 vCPUs (AMD EPYC, Intel Xeon).", "HSE06 single point, 3 runs (175 atoms): 982 to 1,616 s each on 16 vCPUs (AMD EPYC, Intel Xeon)."]}